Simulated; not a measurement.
{"formula": "NiS2", "space_group": "Pa-3", "property": "the gap in a hybrid made for molecules, with unscreened exchange at long range", "method": {"name": "a long-range corrected hybrid, starting from the crystal as relaxed in r²SCAN", "program": "dft", "settings": {"hybrid": "LC-wPBE"}, "run_in": "LC-ωPBE", "as_run": ["The DFT code calculated the crystal as relaxed in r²SCAN, with no atom moved and in its magnetic order, in LC-ωPBE, which has no exact exchange at short range and 100% at long range, on PBE."], "in_general": "CAM-B3LYP (Yanai et al., 2004) and LC-ωPBE (Vydrov and Scuseria, 2006) lack a crystal's screening. Spin–orbit coupling and zero-point motion are left out. Allowing for those, in our tests CAM-B3LYP's gaps were 1 to 3 eV too wide in semiconductors and main-group oxides, and LC-ωPBE's 4 to 5, reaching 5 and 7 with partly filled d shells. CAM-B3LYP was within about 1 eV in alkali halides and alkaline-earth fluorides. The DFT code gives the levels and the moments. Our own scripts find the band edges, taking levels between the k-mesh's points from a like hybrid of shorter range."}, "notes": ["The DFT code calculated the crystal as relaxed in r²SCAN, with no atom moved and in its magnetic order, in LC-ωPBE, which has no exact exchange at short range and 100% at long range, on PBE."], "structure": {"cell": {"a": 5.695}, "sites": [["Ni", "4a", 0, 0, 0], ["S", "8c", 0.3953, 0.3953, 0.3953]], "relaxed_in": "r²SCAN", "starting_structure": "a measured one from the Crystallography Open Database"}, "values": {"band_gap_by_LC-ωPBE_in_eV": 7.0}, "notes_on_the_results": {"notes": ["Band gap (LC-ωPBE): 7.00 eV, indirect. The least direct gap is 7.24 eV. That is in the zone of the magnetic cell, which is twice as large as the crystal's primitive cell and folds its bands. r²SCAN's own gap is 0.55 eV, and its least direct gap is 0.82 eV.", "Moments in LC-ωPBE: Ni 1.51 (1.30 before) μB, with a net moment of 0.00 μB per formula unit."]}, "run_times": {"this_calculation": ["LC-ωPBE single point (24 atoms, 3×3×3 k-mesh, spin-polarised): 6.2 min on 16 vCPUs (Intel Xeon).", "The DFT code, double-range-separated hybrid single point with band energies (24 atoms, 3×3×3 k-mesh, bands at 5 k-points, spin-polarised): 5.6 min on 16 vCPUs (AMD EPYC).", "Together these used 3.2 vCPU-hours."]}}